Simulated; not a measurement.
{"formula": "Bi3AsTe3S3", "space_group": "R3m", "property": "electronic permittivity and Born charges", "method": {"name": "HSE06 perturbation theory, with the ions held, on the structure from r²SCAN+rVV10", "program": "dft", "known_error": "In our tests of HSE06 on 19 crystals without moments, the electronic permittivity was typically 2% from the measured one, and at worst 35% too low."}, "notes": ["The structure's stability wasn't tested in HSE06.", "The remaining notes are on the crystal's structure and ground state.", "Without spin–orbit coupling, the gap in r²SCAN+rVV10 of a compound of Pb, Bi or Po can be far wider than the real one, as it is in PbTe and Bi₂Te₃.", "With spin–orbit coupling a gap in r²SCAN+rVV10 is usually too narrow, so it needn't be nearer the real one than the gap without."], "caution": "Some of these results are doubtful; see the notes after them.", "structure": {"cell": {"a": 4.109, "c": 58.888}, "sites": [["Bi", "3a", 0, 0, 0], ["Bi", "3a", 0, 0, 0.1049], ["Bi", "3a", 0, 0, 0.4996], ["As", "3a", 0, 0, 0.6104], ["Te", "3a", 0, 0, 0.1977], ["Te", "3a", 0, 0, 0.4072], ["Te", "3a", 0, 0, 0.9176], ["S", "3a", 0, 0, 0.3034], ["S", "3a", 0, 0, 0.6905], ["S", "3a", 0, 0, 0.8029]], "relaxed_in": "r²SCAN+rVV10", "starting_structure": "a calculated one, made by putting other elements into a structure from the Materials Project or the Crystallography Open Database and relaxing it with the learned potential PET-OMat"}, "values": {"electronic_permittivity": null, "refractive_index": null, "principal_refractive_indices": null, "birefringence": null, "reflectance_below_the_gap": null, "electronic_polarisability_Å3_per_formula_unit": null, "electronic_permittivity_tensor": null, "born_charges_e": null}, "ground_state": {"method": "r²SCAN+rVV10", "program": "dft", "energy_above_hull_meV_per_atom": 39, "magnetic_order": "none"}, "notes_on_the_results": {"notes": ["The numbers that follow are only as calculated, and are too unsure to count as results. The response to a field didn't converge with the k-points of our usual mesh, and no finer one was run.", "Electronic permittivity ε∞, with the ions held: 18.41 in the plane of a and b and 10.88 along c, with a mean of 15.90. Well below the gap and above the vibrations, the mean gives a refractive index of 3.987, and the birefringence is 0.993, with the lower index for a field along c.", "Born charges in e, as means over directions, with their range over an element's sites: Bi +4.79 to +6.00, As +5.34, Te −2.70 to −1.80, S −5.69 to −3.86.", "Where the gap without exact exchange is narrow or closed, as it is here, HSE06's electronic permittivity can be far off.", "Spin–orbit coupling closes the gap in r²SCAN+rVV10, so these values, which leave it out, may be far off."]}, "run_times": {"this_property": ["HSE06 single point (10 atoms, 49 k-points): 49 s on 16 vCPUs (Intel Xeon).", "HSE06 DFPT permittivity and Born charges with their ground state (10 atoms, 49 k-points): 32 min on 32 vCPUs (Intel Xeon).", "Together these used 17 vCPU-hours."]}}